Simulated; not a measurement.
{"formula": "K2Ag2ThS4", "space_group": "C2/m", "property": "spin–orbit splittings at the band edges", "method": {"name": "r²SCAN with spin–orbit coupling", "program": "dft", "known_error": "In our tests on 11 semiconductors with no atom heavier than tellurium, r²SCAN's split-off energies were typically 5% under the measured ones (in Carrier and Wei, arXiv:cond-mat/0403409), while its gaps are usually too narrow, and its spin splittings have had only one test against measurement (Sakano et al., arXiv:1205.3005)."}, "notes": ["The bands, and so the gap, were made self-consistent with spin–orbit coupling, with no atom moved.", "The crystal has an inversion, which with time reversal keeps every level twofold, so no band's spins are split.", "The remaining notes are on the crystal's structure and ground state.", "r²SCAN+rVV10 puts Cu's and Ag's filled d levels too high, so such a compound's gap is typically 0.6 to 1.1 eV too narrow, and can close."], "values": {"r²SCAN_gap_without_the_coupling_eV": 1.87, "r²SCAN_gap_with_the_coupling_eV": 1.86, "valence_top_at": "Γ", "conduction_bottom_at": "Γ", "valence_spin_splitting_meV": 0, "valence_spin_splitting_coefficient_α_eV_Å": 0, "conduction_spin_splitting_meV": 0, "conduction_spin_splitting_coefficient_α_eV_Å": 0}, "structure": {"cell": {"a": 14.988, "b": 4.145, "c": 7.647, "beta": 110.86}, "sites": [["K", "4i", 0.1367, 0, 0.5679], ["Ag", "4i", 0.318, 0, 0.0137], ["Th", "2a", 0, 0, 0], ["S", "4i", 0.1972, 0, 0.201], ["S", "4i", 0.489, 0, 0.2426]], "relaxed_in": "r²SCAN+rVV10", "starting_structure": "a calculated one, made by putting other elements into a structure from the Materials Project or the Crystallography Open Database and relaxing it with the learned potential PET-OMat"}, "ground_state": {"method": "r²SCAN+rVV10", "program": "dft", "energy_above_hull_meV_per_atom": 0, "magnetic_order": "none"}, "notes_on_the_results": {"notes": ["Without the coupling, neither edge is a threefold level that lies clear of the other bands, so no split-off energy is given."]}, "run_times": {"this_property": ["r²SCAN single point, 2 runs (9 atoms): 8 s (48 k-points) and 17 s (200 k-points) on 4 vCPUs (Intel Xeon).", "r²SCAN single point with band energies, 2 runs (9 atoms, 48 k-points): 9 s (bands at 5 k-points) and 19 s (bands at 88 k-points) on 4 vCPUs (Intel Xeon).", "r²SCAN+SOC single point with band energies (9 atoms, 48 k-points, with a search for the band edges over many further k-points): 16 s on 16 vCPUs (Intel Xeon).", "Together these used 7.8 vCPU-minutes."]}}